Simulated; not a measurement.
{"formula": "La2Pd5Zn2", "space_group": "P4/mmm", "property": "electric field gradients and quadrupole couplings", "method": {"name": "r²SCAN", "program": "our DFT code", "known_error": "In our tests on 74 crystals, 83 quadrupole couplings of various elements lay typically 10% from the measured ones, and within 25% four times in five, though small ones can be far off."}, "notes": ["The gradients are for atoms at rest. Vzz is the tensor's principal value of largest size. A coupling is the size of eQVzz/h, for the isotope's tabulated quadrupole moment Q (Stone, IAEA, INDC(NDS)-0833, 2021). A site's number counts its element's sites in the structure's order."], "caution": "Some of these results are doubtful; see the notes after them.", "structure": {"cell": {"a": 4.27, "c": 9.318}, "sites": [["La", "1a", 0, 0, 0], ["La", "1b", 0, 0, 0.5], ["Pd", "1c", 0.5, 0.5, 0], ["Pd", "4i", 0, 0.5, 0.2245], ["Zn", "2h", 0.5, 0.5, 0.3655]], "relaxed_in": "r²SCAN", "starting_structure": "a calculated one from the Alexandria database"}, "values": {"sites": {"La1": {"Vzz_1e21_V_per_m2": -3.96, "asymmetry": 0.0, "Vzz_axis": "along c", "isotope": "139La", "quadrupole_coupling_size_MHz": 19.7, "highest_NQR_line_MHz": 4.23}, "La2": {"Vzz_1e21_V_per_m2": -12.2, "asymmetry": 0.0, "Vzz_axis": "along c", "isotope": "139La", "quadrupole_coupling_size_MHz": 60.7, "highest_NQR_line_MHz": 13.0}, "Pd1": {"Vzz_1e21_V_per_m2": -12.8, "asymmetry": 0.0, "isotope": "105Pd", "quadrupole_coupling_size_MHz": 204, "highest_NQR_line_MHz": 61.3}, "Pd2": {"Vzz_1e21_V_per_m2": -8.01, "asymmetry": 0.53, "isotope": "105Pd", "quadrupole_coupling_size_MHz": 128, "highest_NQR_line_MHz": 36.5}, "Zn": {"Vzz_1e21_V_per_m2": -2.99, "asymmetry": 0.0, "isotope": "67Zn", "quadrupole_coupling_size_MHz": 8.82, "highest_NQR_line_MHz": 2.64}}}, "ground_state": {"method": "r²SCAN", "program": "our DFT code", "energy_above_hull_meV_per_atom": 72, "magnetic_order": "none"}, "notes_on_the_results": {"notes": ["The gradient at Pd1 and Pd2 is what is left of large parts that cancel. In our repeats of gradients over 0.3 × 10²¹ V/m² that passed our other checks, our DFT code's and VASP's sizes differed by over a quarter at 3 of 36 sites of Pd and 12 of 55 of Pt.", "At Pd1, Pd2 and Zn, a coarser mesh of k-points may change the gradient by up to a quarter, or by 0.04 × 10²¹ V/m² where it is small."]}, "run_times": {"this_property": ["Our DFT code, r²SCAN single point with electric field gradients (9 atoms, 2,352 k-points): 17 s on 16 vCPUs (AMD EPYC).", "Our DFT code, r²SCAN single point with electric field gradients (9 atoms, 1,152 k-points): 55 s on 4 vCPUs (Intel Xeon).", "Together these used 8.2 vCPU-minutes."]}}